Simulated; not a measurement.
{"material": "amorphous SiO₂/largely crystalline HfO₂ with an oxide layer of 75% La and 25% Al", "family": "dipole layers between amorphous silica and largely crystalline hafnia", "design": {"dopant": "La", "codopant": "Al", "share": 25}, "added_cations_1e14_per_cm2": {"Al": 1.81, "La": 5.44}, "method": "Learned potentials made this structure. NEP89 quenched the two films, and PET-MAD relaxed them, and then, with every mass set to 25 u, melted the middle of the stack at 5000 K, held it at 3200 K for 4.5 ps, cooled it to 1400 K in 9 ps and then to 100 K, and relaxed it. r²SCAN at 500 eV (PAW, Γ point, dipole correction) then relaxed it for up to 12 steps, towards 0.12 eV/Å. Atoms tagged 0 stayed where the potentials put them, and those tagged 2 moved as one body. The undoped stacks' and crystalline oxides' values were calculated beforehand in the DFT code, with the same PAW files. A threshold shift is the vacuum step of a blank, which is the same stack with a layer of HfO₂, less this stack's.", "check_against_measurements": "This method missed its check: for six elements, differences between mean shifts were 0.32 V off, where 0.25 was allowed and predicting no change gives 0.44. That supports a large change's direction, and not its size. The other quantities are unchecked. Measured with Al alone, in other stacks: +40 mV for each 10¹⁴/cm² (Suarez-Segovia et al., IEEE Electron Device Letters), and +0.12 V for 0.56 nm of its oxide (Zheng et al., IEEE Transactions on Electron Devices, 2022).", "limits": "There is no silicon channel, gate metal or fixed charge, and the layer was put at the interface by hand. The potentials have no explicit long-range electrostatics. PET-MAD's energies favour large dipoles more than r²SCAN's do, so it probably exaggerates differences between layers. The slab's free faces can set its gap. The melt's height is fixed by an assumed volume for each oxide, which the added thickness mostly repeats.", "note": "This is one small glass. Its step scatters from glass to glass by 0.6 to 1.2 V, depending on the layer, so only the mean of many is a prediction. A state's shares are as the DFT code divides it among the atoms, and another division would give other shares.", "zero_of_the_shifts": "The blank only adds HfO₂ to HfO₂, which should shift nothing, yet its vacuum step lies 0.26 ± 0.05 V from that of the stack with no layer, for an unknown cause. So the zero of these shifts is unsure by about that much, and those from the blank were mostly more negative than the measured ones.", "threshold_shift_of_all_cells_V": {"mean": -0.486, "standard_error": 0.073, "cells": 128, "mean_from_the_stack_with_no_layer": -0.221}, "r2SCAN": {"vacuum_step_hafnia_less_silica_eV": -1.046, "slab_gap_eV": 4.414, "highest_filled_state_shares": {"Si": 0.02, "O": 0.92, "Hf": 0.01, "La": 0.04, "Al": 0.01}, "lowest_empty_state_shares": {"Si": 0.0, "O": 0.39, "Hf": 0.6, "La": 0.01, "Al": 0.0}, "threshold_shift_V": -1.037, "largest_force_left_eV_per_angstrom": 0.082, "dopants": {"Al": {"effective_coordination_number": 3.93, "oxygen_bond_angstrom": 1.807, "share_of_its_oxygens_on_Si": 0.62, "share_of_its_oxygens_on_Hf": 0.5}, "La": {"effective_coordination_number": 5.29, "oxygen_bond_angstrom": 2.437, "share_of_its_oxygens_on_Si": 0.68, "share_of_its_oxygens_on_Hf": 0.54}}, "Si_O_Si_bridges": 37, "oxygens_on_one_Si": 22, "O_O_bonds": 0}, "structure_from_the_learned_potentials": {"cell_angstrom": [10.5, 10.5, 29.0], "elements": "Si Si Si O O Si O Si O O O O O Si O Si O Si O O O Si O O Si O O O O O Si Si Si O Si Si O Si O O O O Si O Si O O O O O Si Si O O O Si Si O O O Si O O Si O O O O O O O O Hf O O O Hf O O O O O O O O O O O Hf Hf O O O O Hf O Hf Hf Hf Hf Hf O O O O Hf O Hf O Hf Hf O O O O Hf O O Hf O Hf Hf Hf O O Hf Hf O Hf Hf O O O O Hf O O O O O O O O O O La O La La O O O O O O Al La La O La O O Al O", "tags": "10000010011110101010001000001111110011000001101000111111111011110110100012221221221222211111122111212121121212221121112221122111221221211122122111111111111111111111", "positions_angstrom": [[5.682, 2.851, 16.337], [4.351, 6.326, 8.715], [2.448, 8.462, 7.866], [2.838, 4.144, 6.026], [7.627, 9.33, 5.168], [5.653, 1.527, 7.616], [4.856, 0.993, 8.963], [7.677, 0.293, 5.863], [6.146, 0.677, 6.296], [0.159, 0.664, 15.578], [8.874, 7.483, 12.332], [6.406, 7.079, 15.681], [2.7, 5.304, 19.333], [7.079, 5.138, 5.968], [7.707, 9.956, 11.249], [1.261, 4.443, 6.276], [2.278, 1.923, 8.598], [0.442, 7.311, 6.217], [1.783, 8.656, 12.723], [1.574, 8.473, 6.483], [0.241, 3.421, 5.475], [9.214, 2.897, 5.791], [10.438, 6.611, 10.363], [8.537, 1.519, 5.132], [8.112, 7.9, 5.798], [5.745, 7.101, 8.557], [7.882, 7.853, 7.419], [10.353, 6.924, 7.668], [0.13, 2.834, 9.958], [10.206, 0.312, 11.582], [10.498, 7.704, 9.126], [9.102, 10.212, 10.524], [8.944, 6.479, 11.119], [2.368, 3.957, 10.323], [7.291, 6.694, 8.408], [4.309, 4.074, 6.705], [8.083, 3.219, 18.674], [6.091, 0.1, 15.415], [3.362, 9.729, 8.214], [4.557, 2.524, 7.017], [8.149, 4.062, 5.407], [8.451, 0.153, 7.281], [8.473, 1.536, 8.149], [9.586, 8.976, 9.562], [3.237, 0.651, 9.075], [7.405, 5.312, 7.56], [1.503, 8.286, 9.186], [3.285, 7.091, 7.78], [7.002, 2.208, 8.219], [9.685, 7.836, 5.364], [8.415, 4.192, 15.543], [7.985, 3.971, 12.595], [7.961, 6.687, 9.846], [3.889, 6.418, 10.249], [8.73, 4.951, 11.559], [1.214, 10.277, 16.43], [3.171, 0.665, 12.13], [8.848, 1.066, 9.621], [4.413, 10.176, 12.525], [4.376, 4.826, 8.139], [2.616, 3.432, 11.869], [5.153, 1.492, 15.627], [3.729, 2.209, 11.931], [1.407, 3.283, 9.118], [0.984, 4.418, 7.896], [2.736, 0.297, 10.589], [4.897, 9.415, 15.413], [9.368, 2.627, 7.389], [6.852, 0.249, 14.017], [7.318, 6.586, 5.234], [1.026, 5.926, 5.638], [5.529, 4.662, 5.779], [1.056, 9.75, 19.769], [3.884, 6.322, 22.046], [6.371, 1.076, 23.805], [3.884, 9.822, 22.047], [6.56, 2.617, 19.744], [6.414, 6.323, 21.848], [1.166, 6.318, 21.869], [10.393, 8.146, 20.276], [6.37, 4.574, 23.802], [3.572, 1.069, 23.865], [5.512, 2.479, 17.927], [8.811, 8.07, 23.868], [1.126, 4.569, 23.825], [6.371, 8.079, 23.798], [9.14, 2.816, 22.053], [4.805, 9.751, 18.111], [6.251, 9.763, 19.528], [1.132, 6.799, 16.077], [5.448, 8.04, 20.262], [2.938, 2.983, 18.24], [9.757, 3.35, 15.542], [6.413, 9.829, 21.844], [2.423, 6.32, 23.448], [8.436, 5.394, 16.66], [1.3, 6.622, 19.758], [3.267, 9.104, 13.973], [10.258, 1.067, 22.348], [1.295, 2.698, 19.664], [7.664, 9.821, 23.433], [0.01, 1.135, 20.18], [1.168, 9.821, 21.867], [5.596, 4.433, 20.163], [4.736, 4.102, 15.942], [2.422, 2.818, 23.448], [3.243, 6.984, 16.59], [10.255, 4.567, 22.351], [1.882, 4.834, 16.21], [7.664, 6.32, 23.435], [2.423, 9.82, 23.449], [9.14, 9.818, 22.051], [8.191, 5.877, 19.422], [5.138, 1.03, 20.084], [6.415, 2.819, 21.845], [3.43, 4.954, 17.555], [5.129, 6.082, 18.024], [4.006, 7.308, 13.488], [7.663, 2.817, 23.434], [3.571, 8.07, 23.864], [5.002, 4.572, 22.329], [5.075, 7.905, 16.978], [6.321, 6.284, 19.665], [1.168, 2.814, 21.866], [3.886, 2.821, 22.049], [9.47, 4.712, 18.508], [3.811, 1.124, 18.241], [6.398, 3.733, 12.473], [5.001, 8.073, 22.327], [5.003, 1.072, 22.328], [6.977, 7.988, 18.086], [1.127, 8.071, 23.825], [8.81, 4.567, 23.866], [0.433, 9.969, 17.825], [10.256, 8.07, 22.35], [0.133, 4.54, 20.195], [0.158, 2.955, 18.086], [0.321, 6.256, 17.991], [1.127, 1.071, 23.825], [8.813, 1.066, 23.867], [7.228, 3.118, 15.954], [9.141, 6.319, 22.056], [3.57, 4.571, 23.863], [2.443, 0.857, 19.611], [7.144, 0.001, 16.624], [2.268, 6.657, 11.771], [7.61, 0.724, 19.432], [1.382, 2.727, 15.12], [6.434, 1.091, 12.038], [2.338, 0.587, 13.518], [8.039, 4.765, 14.071], [2.529, 0.705, 16.685], [0.793, 6.645, 14.207], [2.326, 8.267, 19.381], [3.162, 4.605, 12.828], [7.961, 7.222, 16.612], [8.983, 1.186, 17.55], [5.257, 5.504, 13.928], [1.184, 2.847, 12.473], [10.092, 8.741, 13.769], [8.768, 2.556, 12.389], [9.483, 7.827, 15.952], [10.293, 2.117, 11.525], [1.678, 8.941, 15.574]]}, "structure_after_r2SCAN": {"cell_angstrom": [10.5, 10.5, 29.0], "elements": "Si Si Si O O Si O Si O O O O O Si O Si O Si O O O Si O O Si O O O O O Si Si Si O Si Si O Si O O O O Si O Si O O O O O Si Si O O O Si Si O O O Si O O Si O O O O O O O O Hf O O O Hf O O O O O O O O O O O Hf Hf O O O O Hf O Hf Hf Hf Hf Hf O O O O Hf O Hf O Hf Hf O O O O Hf O O Hf O Hf Hf Hf O O Hf Hf O Hf Hf O O O O Hf O O O O O O O O O O La O La La O O O O O O Al La La O La O O Al O", "tags": "10000010011110101010001000001111110011000001101000111111111011110110100012221221221222211111122111212121121212221121112221122111221221211122122111111111111111111111", "positions_angstrom": [[5.916, 2.505, 15.962], [4.351, 6.326, 8.715], [2.448, 8.462, 7.866], [2.838, 4.144, 6.026], [7.627, 9.33, 5.168], [5.653, 1.527, 7.616], [4.854, 0.987, 8.958], [7.677, 0.293, 5.863], [6.146, 0.677, 6.296], [0.335, 0.195, 15.248], [8.868, 7.305, 12.298], [6.642, 6.767, 15.303], [2.974, 4.828, 18.92], [7.079, 5.138, 5.968], [7.68, 9.766, 11.018], [1.261, 4.443, 6.276], [2.298, 1.912, 8.447], [0.442, 7.311, 6.217], [1.887, 8.535, 12.494], [1.574, 8.473, 6.483], [0.241, 3.421, 5.475], [9.214, 2.897, 5.791], [10.458, 6.591, 10.309], [8.537, 1.519, 5.132], [8.112, 7.9, 5.798], [5.745, 7.101, 8.557], [7.882, 7.853, 7.419], [10.353, 6.924, 7.668], [0.191, 2.705, 9.869], [10.218, 0.126, 11.488], [10.533, 7.689, 9.097], [9.095, 10.116, 10.411], [8.978, 6.367, 11.044], [2.42, 3.868, 10.237], [7.291, 6.694, 8.408], [4.309, 4.074, 6.705], [8.406, 2.785, 18.23], [6.3, -0.249, 15.086], [3.362, 9.729, 8.214], [4.557, 2.524, 7.017], [8.149, 4.062, 5.407], [8.451, 0.153, 7.281], [8.473, 1.536, 8.149], [9.604, 8.956, 9.402], [3.223, 0.662, 9.006], [7.405, 5.312, 7.56], [1.53, 8.265, 9.189], [3.285, 7.091, 7.78], [7.002, 2.208, 8.219], [9.685, 7.836, 5.364], [8.59, 3.867, 15.194], [8.099, 3.788, 12.312], [7.952, 6.672, 9.841], [3.947, 6.348, 10.249], [8.861, 4.788, 11.311], [1.444, 9.865, 16.096], [3.236, 0.562, 11.984], [8.836, 1.046, 9.62], [4.478, 10.029, 12.208], [4.376, 4.826, 8.139], [2.711, 3.27, 11.747], [5.316, 1.106, 15.383], [3.861, 2.083, 11.779], [1.435, 3.233, 9.043], [0.984, 4.418, 7.896], [2.627, 0.332, 10.484], [5.125, 9.068, 15.053], [9.368, 2.627, 7.389], [7.015, 0.021, 13.692], [7.318, 6.586, 5.234], [1.026, 5.926, 5.638], [5.529, 4.662, 5.779], [1.448, 9.326, 19.349], [4.257, 5.889, 21.603], [6.744, 0.643, 23.362], [4.257, 9.389, 21.604], [6.888, 2.202, 19.325], [6.787, 5.89, 21.405], [1.54, 5.885, 21.426], [10.756, 7.732, 19.846], [6.743, 4.141, 23.359], [3.945, 0.636, 23.423], [5.804, 2.175, 17.559], [9.184, 7.637, 23.425], [1.499, 4.136, 23.382], [6.744, 7.646, 23.355], [9.514, 2.382, 21.611], [5.072, 9.345, 17.714], [6.572, 9.332, 19.079], [1.368, 6.449, 15.679], [5.764, 7.624, 19.831], [3.217, 2.574, 17.705], [9.958, 3.077, 15.218], [6.786, 9.396, 21.401], [2.796, 5.887, 23.006], [8.603, 5.048, 16.325], [1.604, 6.189, 19.319], [3.458, 8.882, 13.667], [10.631, 0.634, 21.905], [1.63, 2.284, 19.201], [8.037, 9.388, 22.99], [0.365, 0.717, 19.741], [1.541, 9.388, 21.425], [5.926, 4.02, 19.744], [4.972, 3.741, 15.54], [2.796, 2.385, 23.005], [3.531, 6.586, 16.178], [10.628, 4.134, 21.908], [2.137, 4.508, 15.823], [8.037, 5.887, 22.992], [2.796, 9.387, 23.006], [9.513, 9.385, 21.609], [8.515, 5.435, 19.02], [5.465, 0.628, 19.64], [6.788, 2.386, 21.403], [3.72, 4.593, 17.128], [5.413, 5.697, 17.627], [4.101, 7.102, 13.19], [8.036, 2.384, 22.992], [3.944, 7.637, 23.422], [5.375, 4.139, 21.886], [5.303, 7.532, 16.605], [6.649, 5.866, 19.243], [1.541, 2.381, 21.423], [4.259, 2.388, 21.607], [9.77, 4.289, 18.062], [4.152, 0.741, 17.791], [6.514, 3.582, 12.125], [5.374, 7.64, 21.884], [5.376, 0.639, 21.885], [7.27, 7.606, 17.711], [1.5, 7.638, 23.383], [9.183, 4.134, 23.423], [0.676, 9.536, 17.479], [10.63, 7.637, 21.908], [0.436, 4.093, 19.744], [0.502, 2.514, 17.609], [0.593, 5.846, 17.574], [1.5, 0.638, 23.382], [9.186, 0.633, 23.424], [7.442, 2.733, 15.525], [9.514, 5.886, 21.613], [3.943, 4.138, 23.42], [2.797, 0.459, 19.167], [7.363, -0.39, 16.282], [2.226, 6.432, 11.665], [7.921, 0.309, 19.06], [1.628, 2.365, 15.002], [6.472, 0.959, 11.761], [2.511, 0.451, 13.415], [8.164, 4.54, 13.786], [2.754, 0.283, 16.327], [0.967, 6.336, 13.828], [2.657, 7.811, 18.894], [3.255, 4.42, 12.713], [8.197, 6.864, 16.234], [9.264, 0.752, 17.196], [5.389, 5.304, 13.568], [1.311, 2.617, 12.327], [10.234, 8.615, 13.561], [8.861, 2.376, 12.203], [9.732, 7.479, 15.634], [10.393, 1.927, 11.408], [1.926, 8.542, 15.26]]}, "run_times": ["melt and quench of 2 cells with the learned potential PET-MAD, 64 runs (164 atoms): 2,437 to 4,564 s each on 4 vCPUs (AMD EPYC, Intel Xeon).", "r²SCAN relaxation, 128 runs (164 atoms): 139 to 1,220 s each on 16 vCPUs (AMD EPYC, Intel Xeon).", "HSE06 single point, 4 runs (164 atoms): 522 to 1,167 s each on 16 vCPUs (AMD EPYC, Intel Xeon)."]}